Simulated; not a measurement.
{"formula": "Ti2ZnGa", "space_group": "Fm-3m", "property": "Bader charges", "method": {"name": "r²SCAN, with Bader's analysis of the density", "program": "our DFT code", "known_error": "In our tests on over 100 crystals, our DFT code's and VASP's mean charges of an element differed by 0.01 e in the median, and by about 0.3 e at most, in perchlorates, where our DFT code's match a calculation with all the electrons."}, "notes": ["A Bader charge is not an oxidation state: in a salt it's usually smaller, and in an alloy it also counts how the atoms share the space.", "Our own script averages the atoms' charges, and gives any maximum of the density on a bond between two like atoms of a non-metal or metalloid to those atoms.", "Electrons between the atoms, as in an electride, count as an atom's unless the density has a maximum there."], "caution": "The crystal's structure or ground state is in some doubt; see the notes after the results.", "structure": {"cell": {"a": 6.27}, "sites": [["Ti", "8c", 0.25, 0.25, 0.25], ["Zn", "4a", 0, 0, 0], ["Ga", "4b", 0.5, 0.5, 0.5]], "relaxed_in": "r²SCAN", "starting_structure": "a calculated one from the Alexandria database"}, "values": {"mean_charges_e": {"Ti": 1.03, "Zn": -0.82, "Ga": -1.23}, "mean_basin_volumes_Å3": {"Ti": 12.1, "Zn": 17.3, "Ga": 20.1}}, "ground_state": {"method": "r²SCAN", "program": "our DFT code", "energy_above_hull_meV_per_atom": 90, "magnetic_order": "ferromagnetic", "kind_of_order_is_decided_in_this_method": false}, "notes_on_the_results": {"notes": ["The remaining notes are on the crystal's structure and ground state.", "Another structure of this formula, one from OQMD in space group P4/mmm, lies 78 meV per atom below the crystal.", "The magnetic order is undecided, since the lowest states are too close to rank with confidence. DFT often gives a metal weak moments that the real one lacks, so this one's may not be real."]}, "run_times": {"this_property": ["Our DFT code, r²SCAN single point with Bader charges (4 atoms, 3,456 k-points, spin-polarised): 39 s on 4 vCPUs (Intel Xeon)."]}}